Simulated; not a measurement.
{"formula": "VAgZn2", "space_group": "P4/mmm", "property": "magnetic ground state among collinear orders", "method": {"name": "r²SCAN", "program": "dft", "known_error": "On metals of V to Ni other than oxides and halides in our tests, it told rightly whether a magnet has a net moment or is an antiferromagnet in 82 of 96, made strong magnets' net moments 14% too large on average, and gave moments to 13 of 22 that have no magnetic order. Its competing phases and elements may have used any of our builds. Put on one zero, their energies agreed within 0.13 meV per atom in nine of ten, but about one magnetic run in fifty ended in another state."}, "notes": ["The moments are spins alone, and a site's is that within a sphere whose radius is about 0.4 of its atom's shortest bond.", "Plain r²SCAN's moments in the antiferromagnetic metals that we tested were about right where the measured ones are large, but 1 to 2 μB too high where those are about 2 μB or less. Plain r²SCAN also gives moments, small or large, to many metals that have no magnetic order."], "caution": "Some of these results are doubtful; see the notes after them.", "values": {"magnetic_order": "antiferromagnetic", "kind_of_order_is_decided_in_this_method": true, "net_moment_μB_per_formula_unit": 0.0, "site_moments_μB": {"V": [1.82, -1.82]}, "list_of_orders": [{"order": "the ground state's order (spins opposed in all of the V–V pairs at 2.72 Å and half at 7.82 Å)", "energy_meV_per_magnetic_atom": -168}, {"order": "spins opposed in all of the V–V pairs at 2.72 Å and all at 7.82 Å", "energy_meV_per_magnetic_atom": -156}, {"order": "spins opposed in all of the V–V pairs at 2.72 Å and none at 7.82 Å", "energy_meV_per_magnetic_atom": -152}, {"order": "spins opposed in half of the V–V pairs at 2.72 Å and none at 7.82 Å (1.3 μB on V)", "energy_meV_per_magnetic_atom": -78}, {"order": "no moments", "energy_meV_per_magnetic_atom": 0}]}, "structure": {"cell": {"a": 2.743, "c": 7.872}, "sites": [["V", "1a", 0, 0, 0], ["Ag", "1b", 0, 0, 0.5], ["Zn", "2h", 0.5, 0.5, 0.2435]], "relaxed_in": "r²SCAN", "starting_structure": "a calculated one from the Alexandria database"}, "ground_state": {"method": "r²SCAN", "program": "dft", "energy_above_hull_meV_per_atom": 38}, "notes_on_the_results": {"notes": ["By their coarse meshes of k-points, the list's energies can be several meV off.", "Spins are opposed in all of the V–V pairs at 2.74 Å and in none at 3.88 Å. Only some starts reach its moments, and DFT often gives such a metal moments that the real one lacks, so this one's may not be real.", "This is the lowest state found from ten collinear starts. The list's distances and energies, per V, are from rougher runs with fewer k-points, on the structure relaxed from parallel spins. With the two compared states relaxed and with the full k-points, this state lies 184 meV per V below the state without moments. The list leaves out further states, from −55 up.", "In its magnetic order, a distortion shifts atoms by up to 0.03 Å, which is averaged out in the structure that is given."]}}